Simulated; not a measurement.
{"formula": "Li2BeSiO4", "space_group": "Pc", "property": "Raman spectrum", "method": {"name": "harmonic modes at Γ, from force constants, Born charges and Raman tensors by perturbation theory in r²SCAN, with Placzek's formula for a powder's areas at 532 nm and 300 K, off resonance", "program": "The DFT code, with our own scripts for the modes, their symmetries and their areas", "known_error": "In our tests on 40 insulators, half of 110 measured Raman lines were met within 1.4%, and nine in ten within 7%; the line of largest area was the one that is measured strongest in 8 of 10 crystals (whose spectra we took from memory), and no efficiency was set against a measured one."}, "notes": ["Strongest means of largest area. Widths aren't calculated, and a narrow line may stand taller.", "Only a few kinds of bond are examined in naming a mode's motion, so it may also stretch others.", "Stability away from Γ wasn't calculated.", "The remaining notes are on the crystal's structure and ground state.", "The gap in r²SCAN is typically 20 to 30% too narrow, by our tests."], "structure": {"cell": {"a": 4.691, "b": 4.933, "c": 7.675, "beta": 127.68}, "sites": [["Li", "2a", 0, 0.1649, 0], ["Li", "2a", 0.2525, 0.3243, 0.7523], ["Be", "2a", 0.5118, 0.1792, 0.5012], ["Si", "2a", 0.7609, 0.3209, 0.2501], ["O", "2a", 0.1371, 0.3006, 0.2805], ["O", "2a", 0.4536, 0.1423, 0.0341], ["O", "2a", 0.6398, 0.361, 0.7197], ["O", "2a", 0.8272, 0.1995, 0.4697]], "relaxed_in": "r²SCAN", "starting_structure": "a calculated one from the Materials Project"}, "values": {"lines_allowed_by_symmetry": 45, "strongest_line_cm-1": 865, "strongest_line_percent_of_area": 44, "strongest_line_efficiency_1e-9_per_cm_per_sr": 24, "total_efficiency_1e-9_per_cm_per_sr": 54, "lines": [{"frequency_cm-1": 208, "symmetry": "A″", "area_percent_of_strongest": "<1", "kinetic_energy_and_motion": "O 65%, Si 23%"}, {"frequency_cm-1": 234, "symmetry": "A″", "area_percent_of_strongest": "<1", "kinetic_energy_and_motion": "O 72%"}, {"frequency_cm-1": 237, "symmetry": "A′", "area_percent_of_strongest": 3, "kinetic_energy_and_motion": "O 58%, Si 29%"}, {"frequency_cm-1": 273, "symmetry": "A″", "area_percent_of_strongest": "<1", "kinetic_energy_and_motion": "O 71%, Si 21%"}, {"frequency_cm-1": 292, "symmetry": "A′", "area_percent_of_strongest": 3, "kinetic_energy_and_motion": "O 70%, Li 24%"}, {"frequency_cm-1": 308, "symmetry": "A′", "area_percent_of_strongest": 3, "kinetic_energy_and_motion": "O 81%"}, {"frequency_cm-1": 312, "symmetry": "A″", "area_percent_of_strongest": 1, "kinetic_energy_and_motion": "O 75%"}, {"frequency_cm-1": 337, "symmetry": "A″", "area_percent_of_strongest": 2, "kinetic_energy_and_motion": "Li 62%, O 31%"}, {"frequency_cm-1": 348, "symmetry": "A″", "area_percent_of_strongest": "<1", "kinetic_energy_and_motion": "O 52%, Li 26%, Si 16%"}, {"frequency_cm-1": 371, "symmetry": "A′", "area_percent_of_strongest": 8, "kinetic_energy_and_motion": "O 65%, Li 31%"}, {"frequency_cm-1": 388, "symmetry": "A″", "area_percent_of_strongest": "<1", "kinetic_energy_and_motion": "Li 48%, O 40%"}, {"frequency_cm-1": 390, "symmetry": "A′", "area_percent_of_strongest": 5, "kinetic_energy_and_motion": "Li 84%"}, {"frequency_cm-1": 400, "symmetry": "A′", "area_percent_of_strongest": 5, "kinetic_energy_and_motion": "Li 63%, O 23%"}, {"frequency_cm-1": 402, "symmetry": "A″", "area_percent_of_strongest": 3, "kinetic_energy_and_motion": "Li 74%, O 19%"}, {"frequency_cm-1": 412, "symmetry": "A′", "area_percent_of_strongest": 2, "kinetic_energy_and_motion": "Li 58%, O 32%"}, {"frequency_cm-1": 437, "symmetry": "A″", "area_percent_of_strongest": 3, "kinetic_energy_and_motion": "Li 66%, O 33%"}, {"frequency_cm-1": 441, "symmetry": "A′", "area_percent_of_strongest": 4, "kinetic_energy_and_motion": "O 55%, Li 43%"}, {"frequency_cm-1": 458, "symmetry": "A″", "area_percent_of_strongest": 1, "kinetic_energy_and_motion": "Li 52%, O 40%"}, {"frequency_cm-1": 463, "symmetry": "A″", "area_percent_of_strongest": 1, "kinetic_energy_and_motion": "O 50%, Li 44%"}, {"frequency_cm-1": 464, "symmetry": "A′", "area_percent_of_strongest": 2, "kinetic_energy_and_motion": "Li 71%, O 26%"}, {"frequency_cm-1": 484, "symmetry": "A′", "area_percent_of_strongest": 3, "kinetic_energy_and_motion": "Li 57%, O 35%"}, {"frequency_cm-1": 487, "symmetry": "A′", "area_percent_of_strongest": 1, "kinetic_energy_and_motion": "Li 65%, O 34%"}, {"frequency_cm-1": 492, "symmetry": "A″", "area_percent_of_strongest": 1, "kinetic_energy_and_motion": "Li 52%, O 46%"}, {"frequency_cm-1": 500, "symmetry": "A′", "area_percent_of_strongest": 20, "kinetic_energy_and_motion": "O 83%"}, {"frequency_cm-1": 503, "symmetry": "A″", "area_percent_of_strongest": 3, "kinetic_energy_and_motion": "Li 67%, O 32%"}, {"frequency_cm-1": 538, "symmetry": "A′", "area_percent_of_strongest": 1, "kinetic_energy_and_motion": "O 55%, Si 25%"}, {"frequency_cm-1": 543, "symmetry": "A″", "area_percent_of_strongest": "<1", "kinetic_energy_and_motion": "O 57%, Si 20%, Li 19%"}, {"frequency_cm-1": 544, "symmetry": "A′", "area_percent_of_strongest": 1, "kinetic_energy_and_motion": "O 63%, Li 21%"}, {"frequency_cm-1": 568, "symmetry": "A′", "area_percent_of_strongest": 2, "kinetic_energy_and_motion": "O 60%"}, {"frequency_cm-1": 582, "symmetry": "A″", "area_percent_of_strongest": 1, "kinetic_energy_and_motion": "O 62%"}, {"frequency_cm-1": 607, "symmetry": "A″", "area_percent_of_strongest": 2, "kinetic_energy_and_motion": "O 62%"}, {"frequency_cm-1": 694, "symmetry": "A′", "area_percent_of_strongest": 1, "kinetic_energy_and_motion": "Be 77%, O 19%; stretches Be–O"}, {"frequency_cm-1": 704, "symmetry": "A″", "area_percent_of_strongest": "<1", "kinetic_energy_and_motion": "Be 62%, O 34%; stretches Be–O"}, {"frequency_cm-1": 712, "symmetry": "A′", "area_percent_of_strongest": 1, "kinetic_energy_and_motion": "Be 75%, O 21%; stretches Be–O"}, {"frequency_cm-1": 717, "symmetry": "A″", "area_percent_of_strongest": "<1", "kinetic_energy_and_motion": "Be 65%, O 29%; stretches Be–O"}, {"frequency_cm-1": 732, "symmetry": "A′", "area_percent_of_strongest": 3, "kinetic_energy_and_motion": "Be 75%, O 19%; stretches Be–O"}, {"frequency_cm-1": 762, "symmetry": "A″", "area_percent_of_strongest": "<1", "kinetic_energy_and_motion": "Be 66%, O 27%; stretches Be–O"}, {"frequency_cm-1": 865, "symmetry": "A′", "area_percent_of_strongest": 100, "kinetic_energy_and_motion": "O 96%; stretches Si–O"}, {"frequency_cm-1": 887, "symmetry": "A″", "area_percent_of_strongest": "<1", "kinetic_energy_and_motion": "O 72%; stretches Si–O and Be–O"}, {"frequency_cm-1": 895, "symmetry": "A′", "area_percent_of_strongest": 8, "kinetic_energy_and_motion": "O 61%, Si 38%; stretches Si–O"}, {"frequency_cm-1": 906, "symmetry": "A′", "area_percent_of_strongest": 9, "kinetic_energy_and_motion": "O 57%, Si 42%; stretches Si–O"}, {"frequency_cm-1": 917, "symmetry": "A″", "area_percent_of_strongest": 4, "kinetic_energy_and_motion": "O 55%, Si 43%; stretches Si–O"}, {"frequency_cm-1": 919, "symmetry": "A′", "area_percent_of_strongest": 7, "kinetic_energy_and_motion": "O 62%, Si 37%; stretches Si–O"}, {"frequency_cm-1": 942, "symmetry": "A″", "area_percent_of_strongest": 2, "kinetic_energy_and_motion": "O 62%, Si 28%; stretches Si–O"}, {"frequency_cm-1": 983, "symmetry": "A″", "area_percent_of_strongest": 3, "kinetic_energy_and_motion": "O 59%, Si 39%; stretches Si–O"}], "optical_modes_by_where_symmetry_allows_them": {"Raman and infrared": "22A′ + 23A″"}, "mean_electronic_permittivity": 2.67}, "ground_state": {"method": "r²SCAN", "program": "dft", "energy_above_hull_meV_per_atom": 0, "magnetic_order": "none"}, "notes_on_the_results": {"notes": ["In the vibration at 865 cm⁻¹, with the largest move of an atom taken as 0.1 Å, the first-order changes of length include +0.03 to +0.11 Å for Si–O (1.63 to 1.64 Å long), −0.09 to −0.03 Å for Be–O (1.64 to 1.66 Å long, and changing most at 1.64) and −0.03 to −0.01 Å for Li–O (1.93 to 1.99 Å long, and changing most at 1.99).", "For the three strongest lines, the sites with at least 15% of the kinetic energy are: O3 (38%) and O1 (33%) in the A′ line at 865 cm⁻¹; O3 (39%) and O1 (16%) in the A′ line at 500 cm⁻¹; Si (42%), O3 (25%) and O2 (21%) in the A′ line at 906 cm⁻¹. An element's sites are numbered in the structure's order.", "Polar modes are given at their transverse frequencies, with only the Raman area that is scattered within about 15 cm⁻¹ of those. Their longitudinal and oblique waves scatter at other frequencies, up to 1068 cm⁻¹, and are left out of the lines, the total and the shares."]}, "run_times": {"this_property": ["r²SCAN DFPT Γ-point phonons, permittivity and Born charges with their ground state (16 atoms, 72 k-points, further k-points of its own for the field's response): 86 s on 4 vCPUs (AMD EPYC).", "r²SCAN DFPT Raman tensors and χ⁽²⁾ with their ground state (16 atoms, 32 k-points, 60-point k-mesh for the density and further k-points of its own for the field's response): 26 s on 16 vCPUs (AMD EPYC).", "Together these used 13 vCPU-minutes."]}}